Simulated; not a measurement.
{"fragment": "cyclo[C(CH)CCCHCH]", "formula": "C6H3", "face": "Ni₂Al₃(10-11)", "about": "Part of a network of reactions for the thermal atomic layer deposition of Ni2Al3 on itself. The slab was cut from the crystal at rev-vdW-DF2's lattice (a = 4.023, c = 4.895 Å), and is 8.5 Å thick, with its lowest 56% of atoms held and Al outermost. In rev-vdW-DF2 it had the lowest surface energy of 27 endings of 9 low-index faces that aren't polar, each in its smallest cell, at chemical potentials midway between those of the film's equilibria with its two neighbouring solids. In rev-vdW-DF2's tests of this slab with Cl, CO and an adatom, a finer k-mesh than the energies' moved an energy of adsorption by up to 0.01 eV (0.9%), a wider cell (where the site was the same) by 0.01 eV (0.9%), and more held layers by 0.04 eV (2.9%), where the percentages are of those energies' mean size.", "method": "Plane-wave PAW DFT. rev-vdW-DF2 made the structures and vibrations, from starts that learned potentials proposed, and r²SCAN+rVV10, optB88-vdW and RPBE are single points on those structures. optB88-vdW is close kin to rev-vdW-DF2, so their agreement shows little, and RPBE has no dispersion, so it binds large fragments too weakly. A star marks what is adsorbed. Each fragment is alone in its cell on a clean face, where a film that grows is crowded and rough. Energies are electronic, with no zero-point energy unless they say so. The slab is Al60Ni30, with its lowest 50 atoms held, in a cell of 1.21 nm² by 25 Å, with a dipole correction. Its k-mesh is 2×2 shifted for structures and 3×3 for energies, which are extrapolated from a Gaussian smearing of 0.2 eV. Each energy had a search for lower electronic states. rev-vdW-DF2's also tested for a magnet, and the other methods have spin only where it found one. Free molecules and solids were relaxed in rev-vdW-DF2 too, in cells and meshes of their own, and each method has one cutoff for them and the slab. Atoms count as bonded within 1.22 times the sum of their covalent radii plus 0.1 Å, and hollows of different stacking aren't told apart. Wavenumbers are with the slab held still, so by the reduced mass the stretch of a bond to one of its atoms is too low, by up to about half where that atom is much the lighter.", "search": "The learned potential PET-MAD relaxed 112 starts, which were made by docking it at random sites. It then tried 96 changes to the lowest. Another learned potential relaxed 144 more starts. DFT relaxed 5 of the proposed structures.", "known_errors": ["Against 9 binding energies of H, O and small molecules on Ru, Rh and Ir, derived from measurements, the mean absolute error was 0.33 eV (29% of the mean size) in rev-vdW-DF2, 0.49 (43%) in r²SCAN+rVV10, 0.33 (29%) in optB88-vdW and 0.29 (25%) in RPBE. In rev-vdW-DF2, all of them were too strong. RPBE's error is mostly that of NH₃ and two alkanes, which it binds too weakly or not at all. In rev-vdW-DF2, 7 differences between them of over 0.2 eV (0.61 on average) were 25% off, and 100% had the right sign. So rev-vdW-DF2 missed our pass mark (0.2 eV and 25%, with differences under 50% off and 85% right in sign). Trends between faces are barely tested. No measured case had a halogen, a precursor or a large ligand, or was on Mo or a compound.", "A random 75 early fragments were searched again, about three times as hard and from another seed. In rev-vdW-DF2 that found a state over 0.1 eV lower (3% of a mean formation energy) in 6 of them, by at most 0.8 eV. The larger ones among them had had about 50 to 65 starts on PET-MAD, where later ones have 112."], "first_starts_that_became_something_else_on_PET-MAD": {"cyclo[C(CH)CCCCH]* + H*": 3, "CHCHCCCCH*": 1, "cyclo[C(CH)CCCHC]* + H*": 1, "cyclo[CCCHCCHCH]*": 1}, "formation_energy_eV": {"reaction": "6 CH4(g) → cyclo[C(CH)CCCHCH]* + 10.5 H2(g)", "rev-vdW-DF2": 6.65, "r²SCAN+rVV10": 7.61, "optB88-vdW": 6.49, "RPBE": 8.22, "range": "1.73 eV, 24% of their mean size (1.12 eV without RPBE)", "signs": "agree"}, "in_rev-vdW-DF2": {"bonded": "C to 2 Al (×3)", "bonds_to_the_slab_Å": {"C1–Al(s)": [2.11, 2.12], "C4–Al(s)": [1.96, 1.97], "C5–Al(s)": [2.06, 2.2]}, "own_bonds_Å": {"C1–H2": 1.1, "C1–C3": 1.49, "C3–C4": 1.46, "C4–C5": 1.49, "C5–C6": 1.44, "C6–H7": 1.09, "C3–C8": 1.43, "C6–C8": 1.41, "C8–H9": 1.09}, "bader_charge_e": -3.52, "bader_charges_e": {"C1": -1.14, "H2": 0.01, "C3": -0.08, "C4": -1.19, "C5": -1.07, "C6": -0.04, "H7": 0.03, "C8": -0.05, "H9": 0.03}, "work_function_eV": {"clean": 3.87, "with_it": 3.96}, "largest_move_of_a_slab_atom_Å": 0.51, "wavenumbers_cm-1": "85 176 247 282 296 337 446 536 623 651 691 741 785 831 886 938 1034 1050 1065 1126 1205 1226 1364 1370 2960 3078 3101", "poses_and_their_eV_above_it_on_the_structures_mesh": [["C to 2 Al (×3)", 0.0], ["C to 2 Al (×3); C to 1 Al (×2)", 0.07], ["C to 2 Al; C to 2 Al and 1 Ni; C to 3 Al", 0.12], ["C to 2 Al (×3); C to 1 Al", 0.16], ["C to 2 Al (×2); C to 1 Al; C to 2 Al and 1 Ni", 0.2]], "structure_Å": "C1 0.00 0.00 1.76; H2 0.52 0.23 2.70; C3 -1.43 -0.35 1.98; C4 -2.29 -0.93 0.97; C5 -3.68 -1.11 1.48; C6 -3.57 -0.67 2.84; H7 -4.40 -0.65 3.56; C8 -2.27 -0.23 3.13; H9 -1.96 0.17 4.10; Al(s) 1.04 -1.15 0.30; Al(s) 0.38 1.43 0.26; Al(s) -1.36 -2.13 -0.27; Al(s) -2.32 0.63 -0.23; Al(s) -5.03 0.02 0.17; Al(s) -4.28 -2.58 0.16"}, "run_times": ["a search for a fragment's poses with the learned potential PET-MAD (99 atoms): 1,024 s on 16 vCPUs (AMD EPYC).", "relaxations with a learned potential, and not DFT (99 atoms): 24 s on one shared H100.", "rev-vdW-DF2 relaxation of a slab, 6 runs (90 to 99 atoms): 31 to 469 s each on 16 vCPUs (AMD EPYC, Intel Xeon).", "rev-vdW-DF2 single point on a slab, with a search for lower electronic states, 4 runs (90 to 99 atoms): 43 to 822 s each on 16 vCPUs (Intel Xeon).", "r²SCAN+rVV10 single point on a slab, with a search for lower electronic states, 2 runs (90 to 99 atoms): 135 to 139 s each on 16 vCPUs (AMD EPYC).", "optB88-vdW single point on a slab, with a search for lower electronic states, 2 runs (90 to 99 atoms): 32 to 65 s each on 16 vCPUs (AMD EPYC).", "RPBE single point on a slab, with a search for lower electronic states, 2 runs (90 to 99 atoms): 41 to 42 s each on 16 vCPUs (AMD EPYC).", "rev-vdW-DF2 force constants of an adsorbate by finite differences in the DFT code, 2 runs (99 atoms): 811 to 924 s each on 16 vCPUs (Intel Xeon)."]}